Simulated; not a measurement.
{"formula": "CsUTe2Cl", "space_group": "P2_1/m", "property": "magnetic ground state among collinear orders", "method": {"name": "r²SCAN+rVV10", "program": "dft", "known_error": "On compounds of Ce, Yb and the actinides in our tests, it told rightly whether a magnet has a net moment or is an antiferromagnet in 29 of 41, and gave moments to 30 of 43 that have no magnetic order. Its competing phases and elements may have used any of our builds. Put on one zero, their energies agreed within 0.13 meV per atom in nine of ten, but about one magnetic run in fifty ended in another state."}, "notes": ["The moments are spins alone, and a site's is that within a sphere whose radius is about 0.4 of its atom's shortest bond.", "A label such as Te1 counts that element's sites, in the structure's order.", "A partly filled 5f shell has several states in r²SCAN, and a calculation can end in one that is up to 0.1 eV per atom above the lowest, with another gap and another ranking of the magnetic orders.", "The moments on uranium are the spins alone, without the orbital moment, which opposes the spin and is usually as large or larger. The real moments on uranium, and their order, may be quite different, or they may vanish."], "caution": "Some of these results are doubtful; see the notes after them.", "structure": {"cell": {"a": 9.509, "b": 4.529, "c": 9.631, "beta": 108.38}, "sites": [["Cs", "2e", 0.1751, 0.25, 0.2932], ["U", "2e", 0.351, 0.25, 0.8091], ["Te", "2e", 0.5977, 0.25, 0.3752], ["Te", "2e", 0.6958, 0.25, 0.9889], ["Cl", "2e", 0.0678, 0.25, 0.6614]], "relaxed_in": "r²SCAN+rVV10", "starting_structure": "a calculated one from the Alexandria database"}, "values": {"magnetic_order": "antiferromagnetic", "kind_of_order_is_decided_in_this_method": true, "net_moment_μB_per_formula_unit": 0.0, "site_moments_μB": {"U": [1.99, -1.99], "Te1": [0.09, -0.09], "Te2": [0.08, -0.08]}, "list_of_orders": [{"order": "the ground state's order (spins opposed in none of the U–U pairs at 4.49 Å, all at 7.71 Å and none at 7.75 Å)", "energy_meV_per_magnetic_atom": -50}, {"order": "spins opposed in all of the U–U pairs at 4.49 Å, none at 7.71 Å and all at 7.75 Å", "energy_meV_per_magnetic_atom": -18.7}, {"order": "spins opposed in none of the U–U pairs at 4.49 Å, all at 7.71 Å and all at 7.75 Å", "energy_meV_per_magnetic_atom": -0.3}, {"order": "spins opposed in none of the U–U pairs at 4.49 Å, none at 7.71 Å and all at 7.75 Å", "energy_meV_per_magnetic_atom": 0.0}, {"order": "parallel spins", "energy_meV_per_magnetic_atom": 0}]}, "ground_state": {"method": "r²SCAN+rVV10", "program": "dft", "energy_above_hull_meV_per_atom": 76}, "notes_on_the_results": {"notes": ["By their coarse meshes of k-points, the list's energies can be several meV off.", "The crystal's relaxation moved far from the starting structure.", "Spins are parallel out to 4.53 Å, and opposed in all of the U–U pairs at 7.70 Å and in none at 7.75 Å. The spins form (101) layers 1.8 to 3.8 Å apart, two up and two down.", "This is the lowest state found from 15 collinear starts. The list's distances and energies, per U, are from rougher runs with fewer k-points, on the structure relaxed from parallel spins. With the two compared states relaxed and with the full k-points, this state lies 1.4 meV per U below parallel spins. The list leaves out further states, from +7.0 up. In the list, the states at −50, −18.7, −0.3 and 0.0 are metals.", "The list's differences are far larger than the final runs', so its states probably have other fillings of the orbitals, and those differences aren't couplings of the spins.", "r²SCAN puts the filled 5f levels of uranium too high and the empty ones too low, so the real gap may be much wider than r²SCAN's. Spin–orbit coupling, which is left out, splits the 5f bands of uranium, and may change the band gap markedly.", "Its bands and formation energy have no values with spin–orbit coupling, since the further runs for that didn't find the crystal's gap again, even without the coupling.", "The sizes of their spin moments in μB with the coupling, and in brackets without it, are: U 1.88 (2.03)."]}}